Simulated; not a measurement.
{"formula": "CaLa2Mg2", "space_group": "Cmcm", "property": "Bader charges", "method": {"name": "r²SCAN, with Bader's analysis of the density", "program": "our DFT code", "known_error": "In our tests on over 100 crystals, our DFT code's and VASP's mean charges of an element differed by 0.01 e in the median, and by about 0.3 e at most, in perchlorates, where our DFT code's match a calculation with all the electrons."}, "notes": ["Sites are numbered by element in the order of the structure's list, and are given only where an element's atoms differ by 0.05 e or more.", "A Bader charge is not an oxidation state: in a salt it's usually smaller, and in an alloy it also counts how the atoms share the space.", "Our own script averages the atoms' charges, and gives any maximum of the density on a bond between two like atoms of a non-metal or metalloid to those atoms.", "Electrons between the atoms, as in an electride, count as an atom's unless the density has a maximum there."], "caution": "The crystal's structure or ground state is in some doubt; see the notes after the results.", "structure": {"cell": {"a": 3.867, "b": 29.96, "c": 5.678}, "sites": [["Ca", "4c", 0, 0.1489, 0.25], ["La", "4c", 0, 0.7659, 0.25], ["La", "4c", 0, 0.9559, 0.25], ["Mg", "4c", 0, 0.3618, 0.25], ["Mg", "4c", 0, 0.5547, 0.25]], "relaxed_in": "r²SCAN", "starting_structure": "a calculated one from the Alexandria database"}, "values": {"mean_charges_e": {"Ca": 1.2, "La": 0.2, "Mg": -0.8}, "charges_of_unlike_sites_e": {"La1": -0.19, "La2": 0.58, "Mg1": -0.88, "Mg2": -0.71}, "mean_basin_volumes_Å3": {"Ca": 18.4, "La": 38.0, "Mg": 35.0}}, "ground_state": {"method": "r²SCAN", "program": "our DFT code", "energy_above_hull_meV_per_atom": 35, "magnetic_order": "ferromagnetic", "kind_of_order_is_decided_in_this_method": false}, "notes_on_the_results": {"notes": ["The remaining notes are on the crystal's structure and ground state.", "The magnetic order is undecided, since the lowest states are too close to rank with confidence. DFT often gives a metal weak moments that the real one lacks, so this one's may not be real."]}, "run_times": {"this_property": ["Our DFT code, r²SCAN single point with Bader charges (10 atoms, 480 k-points, spin-polarised): 55 s on 16 vCPUs (AMD EPYC)."]}}